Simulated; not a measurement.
{"formula": "CsUSe3", "space_group": "Pm-3m", "property": "Bader charges", "method": {"name": "r²SCAN+rVV10, with Bader's analysis of the density", "program": "our DFT code", "known_error": "In our tests on over 100 crystals, our DFT code's and VASP's mean charges of an element differed by 0.01 e in the median, and by about 0.3 e at most, in perchlorates, where our DFT code's match a calculation with all the electrons."}, "notes": ["A Bader charge is not an oxidation state: in a salt it's usually smaller, and in an alloy it also counts how the atoms share the space.", "Our own script averages the atoms' charges, and gives any maximum of the density on a bond between two like atoms of a non-metal or metalloid to those atoms.", "The values leave out spin–orbit coupling.", "The remaining notes are on the crystal's structure and ground state.", "A partly filled 5f shell has several states in r²SCAN, and a calculation can end in one that is up to 0.1 eV per atom above the lowest, with another gap and another ranking of the magnetic orders.", "The ground state's moments on uranium are the spins alone, without the orbital moments that spin–orbit coupling brings. The real moments on uranium, and their order, may be quite different, or they may vanish.", "r²SCAN puts the filled 5f levels of uranium too high and the empty ones too low, so the real gap may be much wider than r²SCAN's.", "The ground state's two gaps alone don't show whether spin–orbit coupling has inverted the bands.", "With spin–orbit coupling a gap in r²SCAN+rVV10 is usually too narrow, unless the bands are inverted, so it needn't be nearer the real one than the gap without.", "r²SCAN+rVV10 can choose the wrong magnetic order, or give one to a crystal that really has none."], "values": {"mean_charges_e": {"Cs": 0.81, "U": 2.0, "Se": -0.93}, "mean_basin_volumes_Å3": {"Cs": 36.6, "U": 19.6, "Se": 35.3}}, "structure": {"cell": {"a": 5.453}, "sites": [["Cs", "1a", 0, 0, 0], ["U", "1b", 0.5, 0.5, 0.5], ["Se", "3c", 0, 0.5, 0.5]], "relaxed_in": "r²SCAN+rVV10", "starting_structure": "a calculated one from the Alexandria database"}, "ground_state": {"method": "r²SCAN+rVV10", "program": "our DFT code", "energy_above_hull_meV_per_atom": 0, "magnetic_order": "antiferromagnetic"}, "run_times": {"this_property": ["Our DFT code, r²SCAN+rVV10 single point with Bader charges (10 atoms, 5×5×5 k-mesh, spin-polarised): 92 s on 4 vCPUs (Intel Xeon)."]}}